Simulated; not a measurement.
{"formula": "Al8Ge", "space_group": "I4/mmm", "property": "relaxed structure and formation energy", "method": {"name": "r²SCAN", "program": "dft", "known_error": "On alloys and other crystals with few anions or none in our tests, it missed measured formation enthalpies by 0.05 eV per atom and volumes by 1.5% on average. Its competing phases and elements may have used one too. Put on one zero, their energies agreed within 0.13 meV per atom in nine of ten, but about one magnetic run in fifty ended in another state."}, "notes": ["A learned potential took the relaxation's first steps, and DFT finished it. No distortion of lower symmetry was looked for, except any that an order of spins or orbitals brings, so the crystal may be unstable against one.", "The hull is built from a list of measured and predicted phases of these elements, in the same method. Most of those were relaxed by a learned potential and then loosely by DFT, which in a few left the potential's cell as it was.", "The states at the Fermi level are averaged over about 0.1 eV.", "A label such as Al1 counts that element's sites, in the structure's order.", "The formation energy is relative to fcc Al and diamond Ge.", "Our list of phases has no other structure of this formula, so none was compared."], "values": {"formation_energy_eV_per_atom": 0.068, "energy_above_hull_meV_per_atom": 68, "cohesive_energy_eV_per_atom": 3.56, "band_gap_eV": 0.0, "states_at_fermi_level_per_eV_per_atom": 0.37, "unenhanced_sommerfeld_coefficient_mJ_per_K2_per_mol_of_atoms": 0.86, "density_g_per_cm3": 3.3, "volume_Å3_per_atom": 16.12, "magnetic_order": "none", "dimensions_of_bonding": 3, "is_polar": false, "nearest_neighbours_Å": {"Al–Al": 2.8, "Al–Ge": 2.84}, "neighbours": {"Al1": "10 Al at 2.80 to 2.86 Å and 2 Ge at 2.85 Å [cuboctahedron]", "Al2": "11 Al at 2.80 to 2.85 Å and 1 Ge at 2.84 Å [cuboctahedron]", "Ge": "12 Al (4 at 2.84 and 8 at 2.85 Å) [cuboctahedron]"}, "lowest_mixture_of_other_formulas": [{"formula": "Al", "share_of_atoms": 0.889}, {"formula": "Ge", "share_of_atoms": 0.111}], "energy_above_that_mixture_meV_per_atom": 68}, "structure": {"cell": {"a": 8.491, "c": 4.024}, "sites": [["Al", "8h", 0.3313, 0.3313, 0], ["Al", "8i", 0.335, 0, 0], ["Ge", "2a", 0, 0, 0]], "relaxed_in": "r²SCAN", "before_relaxation": {"source": "a calculated one from the Alexandria database", "space_group": "I4/mmm", "cell": {"a": 8.735, "c": 3.949}, "sites": [["Al", "8h", 0.3313, 0.3313, 0], ["Al", "8i", 0.3356, 0, 0], ["Ge", "2a", 0, 0, 0]]}}, "notes_on_the_results": {"notes": ["The relaxed crystal is itself among the listed phases, one from Alexandria.", "No moments survive from a start with parallel spins."]}, "run_times": {"relaxation_and_ground_state": ["The learned potential PET-MAD, first guess at the structure, which DFT may not use (9 atoms): 11 s on 4 vCPUs (AMD EPYC).", "r²SCAN single point, 4 runs (9 atoms): from 6 s (320 k-points, light settings) to 10 s (648 k-points) on 4 vCPUs (AMD EPYC), summing to 31 s.", "r²SCAN relaxation, 2 runs (9 atoms): 5 s (320 k-points, 5 steps) and 8 s (648 k-points, 4 steps) on 16 vCPUs (AMD EPYC).", "r²SCAN single point with band energies (9 atoms, 320 k-points, bands at 150 k-points): 6 s on 16 vCPUs (AMD EPYC).", "Together these used 7.9 vCPU-minutes."]}}